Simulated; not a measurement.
{"material": "amorphous Ge₄₃Si₁₇Se₄₀", "family": "infrared chalcogenide glasses", "design": {"base": "Ge", "second": "Si", "second_percent": 17, "third": "Se", "third_percent": 40, "fourth": null, "fourth_percent": 0}, "nominal_atomic_percent": {"Ge": 43.0, "Se": 40.0, "Si": 17.0}, "method": "One cell of this glass, which learned potentials quenched from the melt and DFT then relaxed. One cell's values scatter about the glass's. The melts were cooled under a load, which was chosen to bring six trial glasses near their measured densities. So fast a quench leaves more disorder than a real glass has, and the composition may really crystallise or unmix. VASP then calculated the cells in r²SCAN+rVV10 at one k-point, without spin. A cell counts as relaxed if no force is over 0.15 eV/Å. A learned potential proposes how the ions follow a strain or a field, and directions in which it slides are pinned. That can leave one cell's modulus a fifth too high. The moduli are Voigt's averages, an upper bound. Neighbours are counted within 0.4 Å of the sum of their covalent radii but not across four-membered rings, and their means are over the atoms. The mean bond length averages each kind of bond's median. The formation energy is from the elements' crystals and molecules, whose runs had their own cutoff and k-meshes, with no correction. The electrons' responses are plain r²SCAN's. The spectrum is of independent electrons on a finer mesh, with the empty bands raised by HSE06's shift. Tauc's line is fitted where α is 100,000 to 400,000 per cm. The index is at 1550 nm, from that spectrum alone. The index leaves out the defects' absorption, below the Tauc gap or under 0.25 eV in r²SCAN. A nearly gapless cell's index can be a fifth from the others'.", "check_against_measurements": {"summary": "Against measurements on chalcogenide films and glasses, this method's mean error, and its root-mean-square error in a change, were: density 3% low and 4% (32 cases, and 1 with no value); Young's modulus 14% low and 20% (32 cases); index 7% high and 11% (18 cases); dielectric constant κ 4% high and 24% (8 cases, and 2 with no value); Tauc gap 22% low and 29% (27 cases). Over amorphous materials of all sorts, they were 1% high and 2% for 50 bond lengths, and 1% high and 13% for 53 coordination numbers. Between like materials the Tauc gap did no better than predicting no change. There were too few cases to judge dielectric constant κ. No formation energy or thermal conductivity was compared.", "properties": {"density": {"bar": "met", "least_change_taken_as_resolved": "10%"}, "Young's modulus": {"bar": "missed, with an error in a change of 20%, against a bar of 13% and 44% for predicting no change", "least_change_taken_as_resolved": "22%"}, "refractive index": {"bar": "missed, with an error in a change of 11%, against a bar of 3.5% and 22% for predicting no change", "least_change_taken_as_resolved": "13%"}, "mean bond length": {"bar": "missed, with an error in a change of 2.7% among films, against a bar of 2% and 22% for predicting no change", "least_change_taken_as_resolved": "4%"}, "mean coordination number": {"bar": "missed, with an error in a change of 13% (15% among films), against a bar of 10% and 69% for predicting no change", "least_change_taken_as_resolved": "17%"}}, "failed": {"Tauc gap, between like materials": "an error in a change of 29%, against a bar of 9% and 24% for predicting no change"}}, "doubts": ["Its gap in r²SCAN is under 0.25 eV on the spectrum's finer mesh, and defect levels often inflate such a cell's ε∞, which here is 11.6."], "atoms_in_the_cell": {"Ge": 43, "Se": 40, "Si": 17}, "density_g_per_cm3": 4.391, "youngs_modulus_gpa": 41.662, "mean_coordination": 3.2, "mean_bond_length_angstrom": 2.417, "formation_energy_ev_per_atom": -0.094, "static_dielectric_constant": 19.236, "refractive_index": 3.649, "tauc_gap_ev": 0.899, "bulk_modulus_gpa": 28.106, "shear_modulus_gpa": 16.626, "electronic_dielectric_constant": 11.637, "hse06_gap_between_levels_at_gamma_ev": 0.657, "failures": [], "structure_from_the_learned_potential": {"cubic_cell_side_angstrom": 13.742, "positions_angstrom": {"Ge": [[2.08, 7.518, 6.002], [12.831, 0.919, 3.426], [13.281, 7.308, 5.703], [11.823, 12.619, 2.335], [8.921, 8.967, 2.94], [12.613, 4.994, 4.825], [13.456, 2.884, 1.913], [10.644, 10.424, 7.039], [0.245, 3.131, 8.099], [3.319, 3.346, 4.972], [0.443, 0.342, 12.939], [8.701, 2.949, 12.694], [2.606, 1.383, 13.351], [11.347, 10.165, 3.12], [5.193, 2.471, 10.914], [8.494, 3.297, 6.582], [0.082, 10.024, 10.16], [6.289, 2.084, 13.029], [1.216, 13.694, 4.056], [10.338, 1.114, 13.231], [12.264, 13.404, 9.288], [4.434, 10.307, 1.854], [2.866, 2.879, 11.386], [0.329, 11.02, 6.482], [1.151, 13.361, 6.481], [12.54, 11.097, 8.424], [4.757, 6.192, 10.193], [2.16, 2.648, 1.619], [1.905, 8.348, 9.431], [0.541, 0.188, 10.514], [11.923, 1.677, 7.928], [4.217, 5.309, 3.566], [6.804, 1.333, 6.092], [10.0, 3.838, 10.694], [4.589, 11.629, 13.452], [10.49, 3.501, 5.08], [3.058, 1.413, 3.481], [12.335, 9.646, 5.326], [9.184, 12.367, 8.385], [10.455, 13.561, 11.006], [4.756, 0.276, 0.235], [12.578, 2.121, 13.448], [11.562, 1.348, 5.494]], "Se": [[5.499, 4.203, 0.177], [8.672, 0.976, 9.695], [6.684, 1.547, 3.354], [5.892, 8.396, 1.56], [4.736, 2.898, 6.924], [4.058, 9.276, 10.504], [7.623, 5.454, 7.066], [0.793, 3.356, 5.649], [0.838, 5.985, 10.9], [1.825, 9.25, 13.279], [2.727, 5.804, 7.628], [13.007, 5.164, 2.494], [2.724, 9.011, 3.005], [12.738, 8.795, 1.657], [1.559, 12.045, 2.296], [6.345, 4.286, 9.969], [9.016, 4.939, 0.305], [3.555, 13.01, 6.794], [9.286, 8.511, 13.581], [5.28, 11.848, 3.516], [2.298, 9.662, 7.112], [12.836, 7.012, 8.069], [9.86, 3.007, 2.781], [5.324, 0.477, 9.6], [9.326, 8.663, 8.052], [6.782, 11.076, 12.731], [9.427, 11.462, 10.672], [12.298, 3.122, 11.249], [10.075, 6.231, 10.627], [9.576, 6.883, 4.12], [9.528, 13.296, 1.365], [2.477, 6.087, 0.088], [6.855, 11.687, 8.063], [1.848, 11.871, 10.274], [6.574, 4.929, 3.412], [12.201, 9.998, 11.903], [6.695, 7.313, 11.794], [9.544, 13.675, 5.11], [7.438, 9.954, 4.957], [5.648, 8.316, 7.508]], "Si": [[7.464, 9.674, 7.314], [2.924, 5.237, 11.71], [9.791, 2.677, 8.569], [8.797, 6.538, 12.457], [3.883, 7.579, 4.354], [7.026, 8.93, 13.408], [7.513, 6.307, 4.962], [3.006, 10.646, 11.92], [13.508, 10.136, 13.738], [6.046, 8.105, 5.262], [3.716, 1.065, 8.116], [8.964, 0.975, 3.168], [1.885, 1.884, 9.401], [0.678, 5.462, 8.659], [13.635, 12.327, 0.739], [4.9, 0.158, 2.632], [3.549, 4.519, 1.346]]}}, "structure_relaxed_by_dft": {"cubic_cell_side_angstrom": 13.673, "positions_angstrom": {"Ge": [[2.039, 7.47, 5.98], [12.737, 0.96, 3.397], [13.176, 7.283, 5.542], [11.79, 12.554, 2.313], [8.84, 9.101, 2.901], [12.513, 4.891, 4.867], [13.354, 2.903, 1.879], [10.532, 10.237, 7.134], [0.22, 3.153, 8.001], [3.38, 3.307, 5.017], [0.438, 0.279, 12.85], [8.702, 2.931, 12.584], [2.574, 1.375, 13.288], [11.316, 10.149, 3.105], [5.097, 2.49, 10.856], [8.405, 3.198, 6.513], [0.158, 9.855, 10.125], [6.236, 2.14, 12.953], [1.166, 13.639, 4.096], [10.27, 1.016, 13.111], [12.146, 13.313, 9.17], [4.467, 10.261, 1.84], [2.753, 2.865, 11.316], [0.338, 10.922, 6.508], [1.092, 13.269, 6.52], [12.485, 10.944, 8.423], [4.502, 6.215, 10.047], [2.123, 2.641, 1.627], [2.225, 8.366, 9.514], [0.481, 0.177, 10.421], [11.875, 1.673, 7.797], [4.247, 5.247, 3.565], [6.799, 1.144, 6.199], [10.023, 3.86, 10.641], [4.633, 11.657, 13.414], [10.22, 3.652, 4.887], [3.026, 1.411, 3.527], [12.236, 9.633, 5.354], [9.227, 12.274, 8.171], [10.334, 13.454, 10.871], [4.763, 0.356, 0.295], [12.48, 2.03, 13.389], [11.385, 1.539, 5.368]], "Se": [[5.496, 4.264, 0.2], [8.553, 1.085, 9.715], [6.613, 1.51, 3.505], [5.827, 8.318, 1.397], [4.794, 2.778, 6.942], [4.301, 9.535, 10.47], [7.528, 5.382, 6.955], [0.935, 3.418, 5.623], [0.56, 5.942, 10.87], [1.948, 9.211, 13.143], [2.66, 5.737, 7.67], [12.843, 5.129, 2.479], [2.75, 8.968, 3.004], [12.851, 8.718, 1.805], [1.588, 12.045, 2.275], [6.13, 4.345, 9.848], [8.917, 4.938, 0.27], [3.522, 12.916, 6.721], [9.352, 8.524, 13.595], [5.275, 11.782, 3.548], [2.316, 9.595, 7.148], [12.704, 7.031, 7.939], [9.676, 2.866, 2.605], [5.203, 0.412, 9.655], [9.273, 8.422, 8.091], [6.855, 11.138, 12.706], [9.418, 11.327, 10.519], [12.295, 2.977, 11.167], [10.232, 6.254, 10.649], [9.538, 6.974, 3.98], [9.491, 13.084, 1.291], [2.387, 6.051, 0.057], [6.864, 11.559, 8.109], [1.814, 11.825, 10.164], [6.609, 4.959, 3.272], [12.201, 9.843, 11.893], [6.785, 7.39, 11.631], [9.542, 13.544, 5.077], [7.399, 9.93, 5.04], [5.609, 8.168, 7.514]], "Si": [[7.444, 9.535, 7.385], [2.678, 5.228, 11.564], [9.735, 2.681, 8.527], [8.839, 6.604, 12.391], [3.879, 7.515, 4.355], [7.102, 8.947, 13.282], [7.511, 6.303, 4.867], [3.052, 10.749, 11.85], [13.527, 9.989, 0.039], [6.02, 8.058, 5.265], [3.677, 1.014, 8.081], [8.866, 0.854, 3.117], [1.821, 1.867, 9.308], [0.544, 5.477, 8.625], [13.582, 12.199, 0.723], [4.867, 0.161, 2.688], [3.52, 4.514, 1.322]]}}, "run_times": ["melt and quench on a learned NEP in LAMMPS, and an anneal on PET-MAD-S 1.6, 6 runs (100 atoms): 981 to 1,047 s each on 4 vCPUs (AMD EPYC).", "r²SCAN+rVV10 relaxation in VASP, 6 runs (100 atoms): 324 to 1,221 s each on 16 vCPUs (AMD EPYC, Intel Xeon).", "r²SCAN response to a field in VASP, 4 runs (100 atoms): 2,103 to 3,889 s each on 16 vCPUs (AMD EPYC).", "r²SCAN+rVV10 force constants in VASP, 4 runs (100 atoms): 490 to 509 s each on 16 vCPUs (AMD EPYC).", "r²SCAN+rVV10 elastic constants in VASP, 6 runs (100 atoms): 585 to 813 s each on 16 vCPUs (AMD EPYC, Intel Xeon).", "HSE06 levels in VASP, 4 runs (100 atoms): 112 to 203 s each on 16 vCPUs (AMD EPYC).", "r²SCAN optical spectrum in VASP, 4 runs (100 atoms): 280 to 716 s each on 16 vCPUs (AMD EPYC, Intel Xeon)."]}